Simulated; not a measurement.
{"formula": "Ag6ZnSn", "space_group": "P-1", "property": "relaxed structure and formation energy", "method": {"name": "r²SCAN", "program": "dft", "known_error": "On alloys and other crystals with few anions or none in our tests, it missed measured formation enthalpies by 0.05 eV per atom and volumes by 1.5% on average. Its competing phases and elements may have used any of our builds. Put on one zero, their energies agreed within 0.13 meV per atom in nine of ten, but about one magnetic run in fifty ended in another state."}, "notes": ["A learned potential took the relaxation's first steps, and DFT finished it. No distortion of lower symmetry was looked for, except any that an order of spins or orbitals brings, so the crystal may be unstable against one.", "The values with spin–orbit coupling rest on a further run, with no atom moved. All the others leave it out.", "The hull is built from a list of measured and predicted phases of these elements, in the same method. Most of those were relaxed by a learned potential and then loosely by DFT, which in a few left the potential's cell as it was.", "In our tests the cohesive energies of 22 transition metals missed by 0.4 eV per atom on average, and a compound carries its elements' errors in proportion.", "The states at the Fermi level are averaged over about 0.1 eV.", "A label such as Ag1 counts that element's sites, in the structure's order.", "The crystal's structure is within 0.1 Å of space group R-3.", "The formation energy is relative to fcc Ag, hcp Zn and grey Sn.", "r²SCAN puts grey tin, the reference for Sn, about 0.1 eV per atom too far below white tin, the metal (against the real difference in Mehl et al., arXiv:2010.07168). So a metal's formation energy can be about 0.1 eV too high for each Sn atom, as our fit to measured intermetallics also finds, with a wide scatter. That changes its energy above the hull only where elemental Sn is a competing phase."], "values": {"formation_energy_eV_per_atom": 0.065, "energy_above_hull_meV_per_atom": 79, "cohesive_energy_eV_per_atom": 2.68, "band_gap_eV": 0.0, "states_at_fermi_level_per_eV_per_atom": 0.25, "unenhanced_sommerfeld_coefficient_mJ_per_K2_per_mol_of_atoms": 0.59, "density_g_per_cm3": 9.38, "volume_Å3_per_atom": 18.4, "magnetic_order": "none", "formation_energy_with_spin_orbit_eV_per_atom": 0.066, "band_gap_with_spin_orbit_eV": 0.0, "states_at_fermi_level_with_spin_orbit_per_eV_per_atom": 0.25, "dimensions_of_bonding": 3, "is_polar": false, "nearest_neighbours_Å": {"Ag–Zn": 2.72, "Ag–Sn": 2.86}, "neighbours": {"Ag1": "2 Zn at 2.72 and 3.23 Å, 8 Ag at 2.75 to 3.16 Å and 2 Sn at 2.86 and 3.11 Å", "Ag2": "2 Zn at 2.72 and 3.22 Å, 8 Ag at 2.74 to 3.18 Å and 2 Sn at 2.86 and 3.13 Å", "Ag3": "2 Zn at 2.72 and 3.20 Å, 8 Ag at 2.74 to 3.18 Å and 2 Sn at 2.86 and 3.13 Å", "Zn": "12 Ag (6 at 2.72 and 6 at 3.20 to 3.23 Å) [distorted icosahedron]", "Sn": "12 Ag (6 at 2.86, 2 at 3.11 and 4 at 3.13 Å)"}, "lowest_mixture_of_other_formulas": [{"formula": "Ag", "share_of_atoms": 0.5}, {"formula": "Ag2Zn", "space_group": "P-62m", "share_of_atoms": 0.375, "formation_energy_eV_per_atom": -0.038, "structure_is_from": "Alexandria"}, {"formula": "Sn", "share_of_atoms": 0.125}], "energy_above_that_mixture_meV_per_atom": 79}, "structure": {"cell": {"a": 5.275, "b": 5.299, "c": 5.303, "alpha": 93.51, "beta": 93.87, "gamma": 93.79}, "sites": [["Ag", "2i", 0.0399, 0.4337, 0.7522], ["Ag", "2i", 0.2484, 0.959, 0.567], ["Ag", "2i", 0.4355, 0.7515, 0.0399], ["Zn", "1a", 0, 0, 0], ["Sn", "1h", 0.5, 0.5, 0.5]], "relaxed_in": "r²SCAN", "before_relaxation": {"source": "a calculated one from the Alexandria database", "space_group": "P-1", "cell": {"a": 5.269, "b": 5.349, "c": 5.418, "alpha": 92.93, "beta": 93.97, "gamma": 94.24}, "sites": [["Ag", "2i", 0.0347, 0.4402, 0.7527], ["Ag", "2i", 0.2478, 0.9566, 0.5697], ["Ag", "2i", 0.4448, 0.7504, 0.0389], ["Zn", "1a", 0, 0, 0], ["Sn", "1h", 0.5, 0.5, 0.5]]}}, "notes_on_the_results": {"notes": ["Another structure of this formula, one from Alexandria in space group Amm2, lies 36 meV per atom below the crystal. That structure has a formation energy of 0.029 eV per atom and 17.7 Å³ per atom, and is listed with 8 atoms in its primitive cell. On its own mesh of k-points, that structure's gap is zero in r²SCAN.", "No lower state came from starting with parallel spins."]}, "run_times": {"relaxation_and_ground_state": ["The learned potential PET-MAD, first guess at the structure, which DFT may not use (8 atoms): 9 s on 4 vCPUs (AMD EPYC).", "r²SCAN single point, 2 runs (8 atoms): 10 s (72 k-points, spin-polarised) and 11 s (224 k-points, light settings) on 4 vCPUs (AMD EPYC).", "r²SCAN single point, 2 runs (8 atoms, 224 k-points, spin-polarised, light settings): 12 to 18 s each on 16 vCPUs (Intel Xeon).", "r²SCAN relaxation, 2 runs (8 atoms): 33 s (280 k-points, 8 steps) and 66 s (640 k-points, 7 steps) on 16 vCPUs (Intel Xeon).", "r²SCAN single point with band energies (8 atoms, 336 k-points, bands at 778 k-points): 12 s on 16 vCPUs (AMD EPYC).", "r²SCAN single point with density of states (8 atoms, 126 k-points, 1,008-point k-mesh for the density of states): 16 s on 16 vCPUs (Intel Xeon).", "r²SCAN+SOC single point with density of states (8 atoms, 126 k-points, 1,008-point k-mesh for the density of states): 98 s on 16 vCPUs (Intel Xeon).", "Together these used 70 vCPU-minutes."]}}